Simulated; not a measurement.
{"formula": "CaGaSiH", "space_group": "P3m1", "property": "relaxed structure and formation energy", "method": {"name": "r²SCAN", "program": "dft", "known_error": "On compounds other than oxides and halides in our tests, it missed measured formation enthalpies by 0.06 eV per atom and volumes by 1.6% on average. Its competing phases and elements may have used any of our builds. Put on one zero, their energies agreed within 0.13 meV per atom in nine of ten, but about one magnetic run in fifty ended in another state."}, "notes": ["A learned potential took the relaxation's first steps, and DFT finished it. No distortion of lower symmetry was looked for, except any that an order of spins or orbitals brings, so the crystal may be unstable against one.", "The hull is built from a list of measured and predicted phases of these elements, in the same method. Most of those were relaxed by a learned potential and then loosely by DFT, which in a few left the potential's cell as it was.", "The formation energy leaves out zero-point energy, which matters with so much hydrogen.", "Our list of phases has no other structure of this formula, so none was compared."], "caution": "Some of these results are doubtful; see the notes after them.", "structure": {"cell": {"a": 4.066, "c": 4.757}, "sites": [["Ca", "1a", 0, 0, 0], ["Ga", "1b", "1/3", "2/3", 0.4426], ["Si", "1c", "2/3", "1/3", 0.5626], ["H", "1b", "1/3", "2/3", 0.0784]], "relaxed_in": "r²SCAN", "before_relaxation": {"source": "a calculated one from the Materials Project", "space_group": "P3m1", "cell": {"a": 4.091, "c": 4.763}, "sites": [["Ca", "1a", 0, 0, 0], ["Ga", "1b", "1/3", "2/3", 0.4432], ["Si", "1c", "2/3", "1/3", 0.5663], ["H", "1b", "1/3", "2/3", 0.075]]}}, "values": {"formation_energy_eV_per_atom": -0.462, "energy_above_hull_meV_per_atom": 16, "cohesive_energy_eV_per_atom": 3.44, "band_gap_eV": 0.5, "gap_is_direct": false, "least_direct_gap_eV": 1.55, "density_g_per_cm3": 3.39, "volume_Å3_per_atom": 17.03, "magnetic_order": "none", "dimensions_of_bonding": 3, "is_polar": true, "nearest_neighbours_Å": {"Ga–H": 1.73, "Ca–H": 2.38, "Ga–Si": 2.42}, "neighbours": {"Ca": "3 H at 2.38 Å, 3 Si at 3.14 Å and 3 Ga at 3.15 Å [3 more Si at 3.56 Å]", "Ga": "1 H at 1.73 Å, 3 Si at 2.42 Å and 3 Ca at 3.15 Å", "Si": "3 Ga at 2.42 Å and 3 Ca at 3.14 Å [3 more Ca at 3.56 Å]", "H": "1 Ga at 1.73 Å and 3 Ca at 2.38 Å"}, "lowest_mixture_of_other_formulas": [{"formula": "CaH2", "space_group": "Pnma", "share_of_atoms": 0.375, "formation_energy_eV_per_atom": -0.673, "structure_is_from": "the Materials Project"}, {"formula": "Ca3Ga4Si2", "space_group": "C2/m", "share_of_atoms": 0.281, "formation_energy_eV_per_atom": -0.568, "structure_is_from": "Alexandria"}, {"formula": "Si", "share_of_atoms": 0.188}, {"formula": "CaGa4", "space_group": "I4/mmm", "share_of_atoms": 0.156, "formation_energy_eV_per_atom": -0.422, "structure_is_from": "the Materials Project"}], "energy_above_that_mixture_meV_per_atom": 16}, "measured": ["Measured: volume 17.26 Å³/atom (diffraction)."], "notes_on_the_results": {"notes": ["With a gap as narrow as this crystal's, r²SCAN can put the wrong valley lowest, as it does in Ge.", "Through its 3 H, Ca shares corners with 6 Ca (Ca–H–Ca 118°). That count leaves out Ga and Si.", "The formation energy is relative to fcc Ca, α-Ga, diamond Si and H₂ molecules.", "The relaxed crystal is itself among the listed phases, one from the Materials Project, and the Materials Project or the COD lists a sample in its space group.", "No moments survive from a start with parallel spins.", "The band gap is indirect, from A to M. The least direct gap lies at M.", "In r²SCAN, a gap as narrow as this crystal's is often half the real one, or less."]}, "run_times": {"relaxation_and_ground_state": ["r²SCAN single point, 2 runs (4 atoms): 8 s (144 k-points, spin-polarised) and 8 s (648 k-points) on 4 vCPUs (Intel Xeon).", "r²SCAN relaxation (4 atoms, 288 k-points, 4 steps): 8 s on 4 vCPUs (Intel Xeon).", "r²SCAN single point with band energies, 2 runs (4 atoms, 448 k-points): 7 s (bands at 22 k-points) and 10 s (bands at 196 k-points) on 4 vCPUs (Intel Xeon).", "Together these used 2.7 vCPU-minutes."]}}